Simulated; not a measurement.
{"film": "amorphous In–Zn oxide (In:Zn = 1:5)", "defect": "one H in an oxygen vacancy", "method": "Plane-wave PAW DFT in VASP 6.6.1, with the potentials In_d, Ga_d_GW, Zn, O and H, at 450 eV, in a periodic amorphous cell of about 72 metal atoms, made self-consistent at the one k-point (¼, ¼, ¼). Each run begins with a rough one in PBEsol, which in a charged cell gives a BRMIX warning, as it starts from neutral atoms. Every run is a single point at a structure that r²SCAN relaxed in our DFT code, in a cell that a learned potential had quenched. A defect's structure is a minimum from a search about one site. It needn't be the lowest there, nor its charge the stable one. The cell has one defect for about 100 O, and a uniform background cancels any charge. Its O are matched to the perfect film's by the least movement, which also names any vacant site, and a distance from the defect is from the nearest of that site and its H. r²SCAN and LAK are meta-GGAs, and HSE06 is a screened hybrid. A shift is a core electron's binding energy, as XPS sees it, less its element's mean in the perfect cell. An initial-state shift has no hole, and is that of the depth of r²SCAN's 1s level, for the metals too. A shift with the hole comes from the cost in total energy of taking an electron from one atom's O 1s, In 3d, Ga 2p or Zn 2p shell and out of the cell, while the valence electrons relax, without spin, and the atoms and the other core electrons are held. That cost less the 1s level's depth is set against its mean over eight O, or two atoms of that metal, drawn at random from the perfect cell, and the difference is added to the initial-state shift. A defect's cell is aligned with the perfect one on the levels of the half of the atoms that lie furthest from the defect. The atoms described are any hydroxyl's O, the nearest metal to any H on metal and, where electrons are trapped, the nearby metal or pair of metals whose spheres gain most s electrons in r²SCAN. Beside an H, those must also match the metals that hold the electrons in our DFT code. If that leaves no O or no metal, the most changed one is added, which is that within 4 Å whose 1s level the defect moves most, up or down. In, Ga and Zn count as bonded to O within 2.65, 2.35 and 2.5 Å, and to H within 2.45, 2.2 and 2.25, and H to O within 1.3.", "film's_making": "The film is modelled by 6 cubic, periodic and stoichiometric cells of 150 atoms, with no surface and no hydrogen of their own. A learned potential cooled each from a melt, at 30 K/ps from 1,900 to 700 K, at no pressure. Most compositions were cooled more slowly, but those like this one then tend to crystallise. 2 more of this film's cells were dropped for beginning to crystallise. r²SCAN relaxed the cells to zero pressure, though a cube keeps a shear stress of about 1 GPa, and aged them: it put a vacancy (neutral, and +2) or a proton at each O, or a hydride beside each metal atom, relaxed, undid that and relaxed again, and kept any form that was over 0.04 eV lower with no O–O or metal–metal bond. A wider search can still find lower ones. A sputtered or ALD film isn't made so, and its structure may differ.", "known_errors": "An initial-state shift can have the wrong sign beside a defect: in our first 450 or so defects, r²SCAN's hole added 0.4 to 1.0 eV at a hydroxyl, and took 0.3 to 1.0 eV from a metal with trapped electrons, 0.2 ± 0.1 from a hydride's metal and 0.1 ± 0.2 from an O beside a vacancy. Beside a charged defect that was alone, with no free carriers, the shifts would be roughly 0.2 eV higher for each positive charge and lower for each negative one, which can be 100% of them, and that isn't added. The few drawn atoms leave the zero of the shifts with a hole unsure by about 0.04 eV, or 8% of a shift of 0.5 eV. In five defects' cells, a cutoff of 600 eV or four k-points moved r²SCAN's shifts by at most 0.01 eV, or 2% of their mean size. Between gases, such shifts were within about 5% of those of PySCF with all electrons, though each metal had only two or three gases. No larger cell was tried, and no second code has repeated a film.", "lab_check": "Against hydroxyls' measured O 1s shifts in eight crystalline hydroxides and oxyhydroxides, r²SCAN's were 14% (0.16 eV) off on average, mostly too small, which passes our bar of 25%. LAK's and HSE06's were 12% off. In amorphous InGaZnO₄, ZnGa₂O₄ and ZnAl₂O₄, seven separations of O 1s from a metal's line, less the same in that metal's own oxide, were 92% (0.23 eV) off in r²SCAN, which misses that bar, though the sources themselves scatter by 0.1 to 0.3 eV. The shifts of metal–metal bonds in GaSe and InSe had the right sign and were 33% too small, but are too few for a test. No shift at a vacancy or a hydride was checked.", "series": "XPS shifts: single H atoms in oxygen vacancies in amorphous In–Zn oxide (In:Zn = 1:5)", "cell": {"name": "cell 3, site 145", "atoms_with_no_defect": "In12 Zn60 O78", "side_Å": 12.24, "film's_density_g/cm³": 5.92}, "charge": "−1", "hydrogen_is": "H on metal", "metals_about_the_vacant_site_in_the_perfect_film": "InZn3", "atoms_within_4_Å_of_the_defect_or_described_below,_by_their_numbers_in_this_cell,_xyz_in_Å": "the vacant site: 0.70 -0.19 0.33; H 149: 0.00 0.00 0.00; Zn 68: -0.53 -1.62 0.35; Zn 53: 1.11 1.05 1.83; Zn 66: 2.58 -0.67 1.21; In 10: 0.57 0.90 -2.00; Zn 60: -2.11 0.98 -0.38; O 106: -1.50 0.75 -2.18; O 144: 3.23 -1.42 -0.47; O 146: 0.79 -1.31 -2.53; O 84: 0.70 -3.15 0.11; O 117: -2.19 -1.90 -0.68; O 111: -0.65 -1.93 2.38; O 96: -2.69 0.29 1.42; O 125: -0.31 1.24 3.04; O 75: 1.45 2.88 1.10; Zn 32: -1.58 -0.25 2.89; O 79: 0.37 2.98 -1.65; Zn 50: 3.57 1.54 1.36; Zn 61: 2.79 -1.13 -2.33; O 114: -2.06 2.84 0.26; O 104: 2.83 -2.39 2.11; Zn 34: 1.08 -2.90 2.77; Zn 19: 2.82 -3.17 0.16; Zn 69: 0.51 -3.12 -1.89; O 90: 2.63 0.90 -2.60; In 6: -0.21 3.84 0.22; In 4: -2.85 -0.87 -2.58; Zn 49: -3.72 -1.18 0.57; O 74: -3.83 0.17 -0.97", "about_this_form": ["Its H is bonded as at charge +1, and metals nearby trap the two further electrons. Except in Ga-rich films with no In, such forms nearly always lie over their site's form at +1 in HSE06, even with the Fermi level at the conduction edge."], "atoms": [{"line": "O 1s of atom 104", "is": "the most changed O within 4 Å", "neighbours_(and_how_many_O_each_metal_has)": "Zn at 1.94 Å (4 O), Zn at 1.95 Å (3 O), Zn at 2.02 Å (4 O), Zn at 2.11 Å (4 O)", "from_the_defect_Å": 3.54, "in_the_perfect_film": "Zn at 1.93 Å (4 O), Zn at 1.94 Å (4 O), Zn at 1.97 Å (4 O), Zn at 2.49 Å (5 O)", "moved_from_there_Å": 0.35, "initial-state_shift_in_r²SCAN_eV": -0.21, "of_which_the_change_from_the_perfect_film_eV": 0.41, "shift_with_the_hole_eV": {"r²SCAN": -0.3, "LAK": -0.3, "HSE06": -0.31}}, {"line": "Zn 2p of atom 68", "is": "the nearest metal to an H on metal", "neighbours": "O at 1.98, 1.98 and 2.05 Å; H at 1.74 Å; nearest metal Zn at 2.89 Å", "from_the_defect_Å": 1.74, "in_the_perfect_film": "O at 1.94, 2.01, 2.05 and 2.05 Å; nearest metal Zn at 2.70 Å", "moved_from_there_Å": 0.26, "initial-state_shift_in_r²SCAN_eV": 0.7, "of_which_the_change_from_the_perfect_film_eV": 0.56, "shift_with_the_hole_eV": {"r²SCAN": 0.36, "LAK": 0.39, "HSE06": 0.37}}, {"line": "Zn 2p of atom 53", "is": "a metal with a share of the trapped electrons", "neighbours": "O at 1.87 and 2.00 Å; nearest metal Zn at 2.35 Å", "from_the_defect_Å": 1.99, "in_the_perfect_film": "O at 1.91, 2.02, 2.05 and 2.08 Å; nearest metal Zn at 2.70 Å", "moved_from_there_Å": 0.42, "s_electrons_gained_in_r²SCAN": 0.14, "initial-state_shift_in_r²SCAN_eV": 1.28, "of_which_the_change_from_the_perfect_film_eV": 1.13, "shift_with_the_hole_eV": {"r²SCAN": 0.51, "LAK": 0.49, "HSE06": 0.51}}, {"line": "Zn 2p of atom 66", "is": "a metal with a share of the trapped electrons", "neighbours": "O at 1.95, 1.95 and 2.25 Å; nearest metal Zn at 2.35 Å", "from_the_defect_Å": 2.14, "in_the_perfect_film": "O at 1.91, 1.93, 2.03 and 2.04 Å; nearest metal Zn at 2.70 Å", "moved_from_there_Å": 1.39, "s_electrons_gained_in_r²SCAN": 0.11, "initial-state_shift_in_r²SCAN_eV": 1.02, "of_which_the_change_from_the_perfect_film_eV": 1.14, "shift_with_the_hole_eV": {"r²SCAN": 0.28, "LAK": 0.24, "HSE06": 0.23}}], "other_atoms_within_4_Å": {"columns": "the atom (and its neighbours), its distance from the defect in Å, its initial-state shift in r²SCAN, and the change in that from the perfect film, in eV", "rows": ["In 10 (5 O and 1 H, was 6 O) 2.27 0.11 0.23", "Zn 60 (4 O) 2.35 0.04 0.00", "O 106 (In2Zn2) 2.75 -0.23 0.00", "O 144 (Zn4) 2.92 -0.17 -0.10", "O 146 (InZn3) 2.96 0.17 0.08", "O 84 (Zn4) 2.97 -0.09 0.21", "O 117 (InZn3) 2.98 -0.13 -0.02", "O 111 (InZn3) 3.00 0.50 0.03", "O 96 (Zn4) 3.05 -0.07 -0.10", "O 125 (Zn4) 3.23 -0.10 0.29", "O 75 (InZn3, was InZn4) 3.25 0.28 -0.04", "Zn 32 (4 O) 3.31 -0.10 0.06", "O 79 (In2Zn) 3.42 -0.33 -0.05", "Zn 50 (3 O, was 4 O) 3.51 0.76 0.45", "Zn 61 (4 O) 3.51 -0.30 -0.07", "O 114 (InZn3) 3.52 0.47 0.04", "Zn 34 (4 O) 3.66 0.03 0.18", "Zn 19 (4 O) 3.66 -0.20 -0.09", "Zn 69 (4 O) 3.68 -0.23 0.08", "O 90 (In2Zn2) 3.68 0.26 0.11", "In 6 (5 O) 3.85 0.31 -0.19", "In 4 (6 O) 3.94 -0.21 0.03", "Zn 49 (5 O) 3.95 -0.51 -0.10", "O 74 (InZn3) 3.96 -0.74 -0.03"]}, "initial-state_shifts_in_r²SCAN_of_the_cell's_77_O": {"mean_change_from_the_perfect_film_of_the_14_within_4_Å_eV": 0.06, "greatest_eV": {"here": 0.6, "at_the_same_sites_in_the_perfect_film": 0.75}, "number_over_+0.8_eV": {"here": 0, "at_the_same_sites_in_the_perfect_film": 0}}, "rough_addition_to_the_shifts_beside_the_defect_if_it_were_alone,_with_no_background_or_free_carriers,_as_a_point_charge_in_the_film's_calculated_static_permittivity_eV": -0.23, "mean_seconds_for_one_hole_on_16_vCPUs,_with_the_last_two_starting_from_r²SCAN's_orbitals": {"the start in PBEsol": 166, "r²SCAN": 255, "LAK": 308, "HSE06": 1836}, "run_times": ["r²SCAN ground state, with core levels and field gradients, in VASP, 2 runs (150 atoms): 383 to 626 s each on 16 vCPUs (AMD EPYC, Intel Xeon).", "single points with a core hole in r²SCAN, then LAK, then HSE06, in VASP, 4 runs (150 atoms): 1,938 to 3,382 s each on 16 vCPUs (AMD EPYC, Intel Xeon).", "LAK ground state, with core levels and field gradients, in VASP (150 atoms): 394 s on 16 vCPUs (AMD EPYC).", "HSE06 ground state, with core levels and field gradients, in VASP (150 atoms): 2,291 s on 16 vCPUs (AMD EPYC)."]}